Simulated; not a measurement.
{"formula": "AsP", "space_group": "C2/m", "property": "refractive index and optical absorption", "method": {"name": "r²SCAN+rVV10 by independent particles, moved to HSE06's gap, without excitons, local fields, phonons or spin–orbit coupling", "program": "dft"}, "notes": ["Coordinates of k are in the reciprocal axes of the conventional cell."], "caution": "Some of these results are doubtful; see the notes after them.", "structure": {"cell": {"a": 10.899, "b": 3.485, "c": 4.545, "beta": 88.06}, "sites": [["As", "4i", 0.1091, 0, 0.4023], ["P", "4i", 0.4018, 0, 0.9439]], "relaxed_in": "r²SCAN+rVV10", "starting_structure": "a calculated one from the Materials Project"}, "values": {"refractive_index_at_589_nm": null, "onset_of_direct_absorption_at_1_per_μm_eV": null}, "ground_state": {"method": "r²SCAN+rVV10", "program": "dft", "energy_above_hull_meV_per_atom": 25, "magnetic_order": "none"}, "notes_on_the_results": {"notes": ["The unshifted direct gap is under 0.15 eV. The dipoles grow as one over that gap, and a shift doesn't shrink them, so the absorption near the edge can be far too high. So none of the figures in these notes is given as a value.", "Optical spectrum by independent particles, in the DFT code with r²SCAN+rVV10, without excitons, local fields, phonons or spin–orbit coupling. Every transition is moved up by 0.34 eV, which makes the least direct gap 0.43 eV, as in HSE06. That is also its band gap.", "The transition across r²SCAN+rVV10's least direct gap, at the zone-boundary point k = (1, 0, 0), is weak: its Kane energy 2|p|²/m is 0.59 eV, as a mean over polarisations. The first one at that point whose mean Kane energy is 1 eV or more lies 1.59 eV higher.", "Averaged over polarisations, absorption reaches 1 per μm (10⁴ cm⁻¹) at 0.44 eV, which is 0.01 eV above the band gap of 0.43 eV, and 10 per μm at 2.06 eV. At 589 nm (2.10 eV) it is 14 per μm.", "Some polarisation reaches 1 per μm at 0.43 eV, and at 1.89 eV all of them do, a spread of 1.46 eV. The first polarisation lies at 23° from c and the last along b, 90° apart.", "Up to 7 eV, the mean ε₂, smoothed by 0.1 eV, has peaks of 2.0 at 0.6 eV and 21 at 4.7 eV.", "With the ions held, the mean permittivity is 13.87 in the static limit, for a long-wave index of 3.72 and a birefringence of 0.612. At 589 nm the mean refractive index is 4.41 (4.46 at 36° from a, 4.38 along b and 4.45 at 38° from c), with a birefringence of 0.081. That photon's energy lies above the direct gap, so the index there is the real part of a complex one, and can change fast with the wavelength. The mean index rises by 0.1126 from 656 to 486 nm, for an Abbe number of 30.1, which doesn't count, since the crystal absorbs at or near those wavelengths.", "Sunlight (AM1.5G) offers 66.8 mA/cm² above the band gap of 0.43 eV, of which a film 500 nm thick on a mirror, with no reflection at its front, absorbs 57.9. With only the radiative loss of a perfect absorber with that gap, the film's efficiency would be 9.5%.", "The shift exceeds the gap that it corrects, so the strength of the absorption near the edge is uncertain. Local fields would lower the index and the absorption most for light polarised perpendicular to its layers.", "The remaining notes are on the crystal's structure and ground state.", "An estimate puts this formula's other structure higher. It rests on a stored DFT result in the DFT code's r²SCAN, shifted by a fit to the scale of the DFT code's r²SCAN+rVV10. Only the shift depends on a structure that a learned potential relaxed.", "In r²SCAN+rVV10, a gap as narrow as this crystal's is often half the real one, or less."], "on_the_method": {"known_error": "Our tests don't cover a spectrum that fails its checks."}}, "run_times": {"this_property": ["HSE06 single point with band energies, 2 runs (4 atoms, 162 k-points): 10 s (bands at 6 k-points) and 11 s (bands at 5 k-points) on 16 vCPUs (AMD EPYC).", "r²SCAN+rVV10 single point with independent-particle optics (4 atoms, 756 k-points, 378-point k-mesh for the optics, 38 bands, k·p interpolation between the k-points): 40 s on 4 vCPUs (Intel Xeon).", "r²SCAN+rVV10 single point with independent-particle optics (4 atoms, 756 k-points, 1 k-point for the optics, 6 empty bands): 9 s on 4 vCPUs (AMD EPYC).", "Together these used 8.9 vCPU-minutes."]}}